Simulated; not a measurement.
{"material": "amorphous SiO₂/largely crystalline HfO₂ with an oxide layer of 75% Li and 25% Na", "family": "dipole layers between amorphous silica and largely crystalline hafnia", "design": {"dopant": "Li", "codopant": "Na", "share": 25}, "added_cations_1e14_per_cm2": {"Li": 5.44, "Na": 1.81}, "method": "Learned potentials made this structure. NEP89 quenched the two films, and PET-MAD relaxed them, and then, with every mass set to 25 u, melted the middle of the stack at 5000 K, held it at 3200 K for 4.5 ps, cooled it to 1400 K in 9 ps and then to 100 K, and relaxed it. r²SCAN at 500 eV (PAW, Γ point, dipole correction) then relaxed it for up to 12 steps, towards 0.12 eV/Å. Atoms tagged 0 stayed where the potentials put them, and those tagged 2 moved as one body. The undoped stacks' and crystalline oxides' values were calculated beforehand in the DFT code, with the same PAW files. A threshold shift is the vacuum step of a blank, which is the same stack with a layer of HfO₂, less this stack's.", "check_against_measurements": "This method missed its check: for six elements, differences between mean shifts were 0.32 V off, where 0.25 was allowed and predicting no change gives 0.44. That supports a large change's direction, and not its size. The other quantities are unchecked. No measured shift was compared for Li. No measured shift was compared for Na.", "limits": "There is no silicon channel, gate metal or fixed charge, and the layer was put at the interface by hand. The potentials have no explicit long-range electrostatics. PET-MAD's energies favour large dipoles more than r²SCAN's do, so it probably exaggerates differences between layers. The slab's free faces can set its gap. The melt's height is fixed by an assumed volume for each oxide, which the added thickness mostly repeats.", "note": "This is one small glass. Its step scatters from glass to glass by 0.6 to 1.2 V, depending on the layer, so only the mean of many is a prediction. A state's shares are as the DFT code divides it among the atoms, and another division would give other shares.", "zero_of_the_shifts": "The blank only adds HfO₂ to HfO₂, which should shift nothing, yet its vacuum step lies 0.26 ± 0.05 V from that of the stack with no layer, for an unknown cause. So the zero of these shifts is unsure by about that much, and those from the blank were mostly more negative than the measured ones.", "threshold_shift_of_all_cells_V": {"mean": -1.028, "standard_error": 0.078, "cells": 127, "mean_from_the_stack_with_no_layer": -0.762}, "r2SCAN": {"vacuum_step_hafnia_less_silica_eV": -0.492, "slab_gap_eV": 4.397, "highest_filled_state_shares": {"Si": 0.0, "O": 0.95, "Hf": 0.04, "Na": 0.01, "Li": 0.0}, "lowest_empty_state_shares": {"Si": 0.06, "O": 0.46, "Hf": 0.27, "Na": 0.05, "Li": 0.16}, "threshold_shift_V": -0.36, "largest_force_left_eV_per_angstrom": 0.079, "dopants": {"Li": {"effective_coordination_number": 2.71, "oxygen_bond_angstrom": 1.931, "share_of_its_oxygens_on_Si": 0.67, "share_of_its_oxygens_on_Hf": 0.47}, "Na": {"effective_coordination_number": 3.82, "oxygen_bond_angstrom": 2.313, "share_of_its_oxygens_on_Si": 0.5, "share_of_its_oxygens_on_Hf": 0.5}}, "Si_O_Si_bridges": 44, "oxygens_on_one_Si": 8, "O_O_bonds": 0}, "structure_from_the_learned_potentials": {"cell_angstrom": [10.5, 10.5, 28.0], "elements": "Si O Si O O O O O O Si O O O O Si Si O Si O Si O O O O Si O Si Si O O Si O O Si Si Si O O O Si O Si O O O Si Si Si Si O O O O O O O O O O O Si Si O O Si O O Si O O O O O O O Hf Hf O O Hf O O O Hf O O Hf O Hf O O Hf O Hf O O Hf Hf O O Hf O O Hf O O O O Hf Hf Hf O O O O O Hf O Hf O O O O O O O O Hf Hf O O O Hf Hf Hf O O O O O O Hf Hf O O Na Li Li Li O O O Li Li Li Na", "tags": "000101000011010100011110011110011111011001010010000110010001110111100011112121111121212121212111112212112121222211122122222112111221221212221222111111111111", "positions_angstrom": [[9.522, 5.212, 6.618], [1.116, 10.161, 7.828], [8.882, 2.516, 6.611], [2.57, 7.374, 12.284], [2.77, 6.05, 5.785], [10.29, 6.296, 16.999], [8.828, 3.955, 5.834], [6.67, 3.954, 9.184], [2.35, 8.626, 5.903], [1.227, 9.735, 6.238], [0.274, 8.359, 13.009], [9.701, 0.268, 13.128], [7.623, 1.512, 6.344], [4.298, 8.216, 10.286], [9.323, 7.994, 6.557], [3.359, 4.424, 9.387], [2.025, 3.406, 5.523], [4.542, 7.228, 9.068], [2.175, 1.933, 7.573], [2.778, 0.501, 11.547], [8.489, 1.355, 10.676], [0.159, 1.308, 9.378], [1.431, 4.85, 15.05], [5.944, 7.46, 8.249], [6.15, 8.318, 6.869], [3.816, 9.882, 12.102], [0.55, 9.928, 13.41], [9.941, 8.022, 9.644], [2.693, 0.556, 9.898], [8.635, 5.38, 7.985], [1.447, 2.0, 6.116], [8.169, 10.265, 15.144], [6.772, 9.876, 11.12], [8.511, 0.846, 14.025], [9.017, 5.786, 11.355], [2.273, 3.523, 12.103], [1.71, 0.561, 5.395], [4.248, 3.109, 9.57], [5.189, 7.534, 12.658], [3.375, 7.465, 6.353], [9.518, 6.581, 5.775], [7.074, 0.849, 11.492], [7.717, 8.217, 6.45], [4.317, 5.722, 9.703], [3.365, 7.484, 7.979], [2.111, 4.739, 6.499], [0.961, 7.372, 11.923], [8.258, 4.146, 8.96], [6.875, 0.624, 7.51], [3.033, 4.495, 7.794], [9.944, 7.774, 8.063], [6.06, 2.078, 11.058], [0.022, 6.003, 12.076], [5.924, 9.937, 6.962], [8.842, 2.826, 8.208], [9.658, 9.525, 10.093], [4.935, 7.755, 5.898], [0.576, 4.932, 6.997], [10.242, 9.147, 5.869], [0.88, 7.7, 10.333], [9.206, 0.445, 9.524], [5.764, 2.653, 9.596], [5.98, 1.523, 8.502], [8.836, 7.058, 10.339], [4.013, 8.257, 11.9], [9.046, 4.398, 10.394], [7.234, 1.164, 13.082], [1.67, 0.915, 8.726], [10.326, 1.927, 6.239], [8.086, 10.448, 8.355], [2.206, 4.196, 10.536], [0.738, 3.343, 12.704], [8.473, 1.196, 18.937], [1.143, 10.076, 14.901], [1.435, 4.654, 22.6], [1.263, 10.439, 16.932], [8.44, 6.099, 21.07], [8.702, 5.16, 15.038], [8.469, 6.587, 18.819], [1.523, 5.031, 17.097], [6.631, 3.935, 16.78], [1.744, 8.79, 18.06], [6.683, 2.264, 20.594], [10.212, 2.531, 18.455], [1.428, 2.211, 22.538], [9.962, 9.212, 17.325], [3.184, 3.507, 22.176], [1.466, 6.328, 18.929], [6.685, 3.514, 22.181], [1.38, 1.069, 18.91], [4.938, 9.905, 22.597], [3.232, 2.267, 18.382], [10.182, 7.506, 20.579], [3.245, 7.579, 18.482], [10.208, 1.237, 16.905], [3.245, 6.286, 16.919], [8.434, 0.093, 17.093], [6.52, 7.653, 18.475], [6.688, 10.234, 20.784], [8.441, 9.911, 22.595], [6.668, 2.489, 18.47], [3.188, 4.978, 20.785], [3.374, 3.746, 16.71], [10.349, 7.637, 18.434], [10.185, 10.233, 20.773], [3.257, 4.381, 13.037], [3.183, 2.256, 20.589], [2.986, 2.031, 12.01], [4.938, 0.848, 21.075], [10.188, 8.76, 22.163], [1.436, 0.845, 21.062], [10.177, 2.26, 20.583], [4.799, 8.642, 18.042], [8.468, 3.738, 18.554], [4.928, 3.627, 18.733], [8.436, 2.218, 22.546], [4.938, 6.096, 21.073], [1.39, 10.497, 12.149], [3.189, 8.759, 22.167], [6.698, 7.512, 20.588], [3.192, 7.505, 20.584], [3.19, 10.23, 20.776], [4.932, 4.657, 22.605], [4.919, 6.233, 18.978], [7.408, 9.249, 18.009], [1.438, 7.463, 22.532], [2.983, 0.957, 16.865], [4.942, 4.981, 17.314], [10.17, 3.939, 14.596], [8.448, 7.468, 22.545], [6.687, 4.984, 20.791], [8.917, 2.328, 14.589], [8.436, 0.852, 21.068], [1.437, 6.091, 21.066], [8.416, 5.198, 17.111], [4.931, 2.214, 22.55], [6.84, 1.378, 16.838], [4.943, 7.464, 22.543], [8.437, 4.662, 22.602], [10.187, 4.978, 20.781], [4.952, 1.166, 18.946], [6.693, 8.761, 22.173], [10.183, 3.508, 22.172], [1.439, 9.905, 22.587], [7.782, 5.773, 12.332], [5.072, 10.48, 16.934], [7.168, 2.678, 15.498], [7.723, 6.312, 14.047], [2.568, 5.912, 13.816], [1.501, 3.592, 18.524], [10.216, 3.798, 16.667], [6.63, 6.396, 16.902], [6.756, 8.185, 11.684], [2.964, 3.631, 14.827], [10.051, 2.625, 11.176], [5.354, 5.292, 12.139]]}, "structure_after_r2SCAN": {"cell_angstrom": [10.5, 10.5, 28.0], "elements": "Si O Si O O O O O O Si O O O O Si Si O Si O Si O O O O Si O Si Si O O Si O O Si Si Si O O O Si O Si O O O Si Si Si Si O O O O O O O O O O O Si Si O O Si O O Si O O O O O O O Hf Hf O O Hf O O O Hf O O Hf O Hf O O Hf O Hf O O Hf Hf O O Hf O O Hf O O O O Hf Hf Hf O O O O O Hf O Hf O O O O O O O O Hf Hf O O O Hf Hf Hf O O O O O O Hf Hf O O Na Li Li Li O O O Li Li Li Na", "tags": "000101000011010100011110011110011111011001010010000110010001110111100011112121111121212121212111112212112121222211122122222112111221221212221222111111111111", "positions_angstrom": [[9.522, 5.212, 6.618], [1.116, 10.161, 7.828], [8.882, 2.516, 6.611], [2.496, 7.456, 12.281], [2.77, 6.05, 5.785], [10.69, 6.723, 16.658], [8.828, 3.955, 5.834], [6.67, 3.954, 9.184], [2.35, 8.626, 5.903], [1.227, 9.735, 6.238], [0.188, 8.538, 12.942], [9.938, 0.673, 12.865], [7.623, 1.512, 6.344], [4.301, 8.198, 10.3], [9.323, 7.994, 6.557], [3.404, 4.434, 9.356], [2.025, 3.406, 5.523], [4.542, 7.228, 9.068], [2.175, 1.933, 7.573], [2.885, 0.5, 11.427], [8.466, 1.377, 10.617], [0.186, 1.3, 9.405], [1.772, 5.206, 14.734], [5.944, 7.46, 8.249], [6.15, 8.318, 6.869], [3.878, 9.896, 12.081], [0.634, 10.105, 13.208], [9.918, 8.034, 9.643], [2.815, 0.56, 9.783], [8.635, 5.38, 7.985], [1.447, 2.0, 6.116], [8.605, 10.54, 14.928], [6.825, 9.9, 11.368], [8.782, 1.21, 13.87], [8.919, 5.852, 11.36], [2.455, 3.552, 12.002], [1.71, 0.561, 5.395], [4.267, 3.112, 9.541], [5.065, 7.475, 12.718], [3.375, 7.465, 6.353], [9.518, 6.581, 5.775], [7.116, 0.912, 11.535], [7.717, 8.217, 6.45], [4.376, 5.716, 9.673], [3.365, 7.484, 7.979], [2.111, 4.739, 6.499], [0.876, 7.434, 11.966], [8.258, 4.146, 8.96], [6.875, 0.624, 7.51], [3.033, 4.495, 7.794], [9.944, 7.774, 8.063], [6.031, 2.055, 11.053], [-0.088, 6.065, 12.168], [5.924, 9.937, 6.962], [8.842, 2.826, 8.208], [9.659, 9.542, 10.08], [4.935, 7.755, 5.898], [0.576, 4.932, 6.997], [10.242, 9.147, 5.869], [0.828, 7.66, 10.354], [9.209, 0.458, 9.508], [5.775, 2.65, 9.595], [5.98, 1.523, 8.502], [8.786, 7.112, 10.332], [3.968, 8.264, 11.904], [8.965, 4.476, 10.415], [7.41, 1.452, 13.043], [1.67, 0.915, 8.726], [10.326, 1.927, 6.239], [8.086, 10.448, 8.355], [2.245, 4.23, 10.474], [0.961, 3.416, 12.649], [8.867, 1.633, 18.619], [1.363, 10.349, 14.611], [1.836, 5.085, 22.26], [1.636, 10.849, 16.616], [8.841, 6.53, 20.73], [9.015, 5.555, 14.771], [8.868, 6.982, 18.485], [1.908, 5.456, 16.77], [7.001, 4.336, 16.475], [2.167, 9.195, 17.688], [7.084, 2.694, 20.254], [10.594, 2.954, 18.129], [1.829, 2.641, 22.197], [10.375, 9.655, 17.085], [3.585, 3.937, 21.836], [1.875, 6.75, 18.588], [7.086, 3.944, 21.84], [1.786, 1.478, 18.564], [5.339, 10.336, 22.256], [3.611, 2.679, 18.035], [10.583, 7.937, 20.239], [3.662, 8.002, 18.13], [10.586, 1.657, 16.581], [3.632, 6.692, 16.576], [8.828, 0.483, 16.864], [6.917, 8.056, 18.124], [7.089, 10.664, 20.443], [8.842, 10.342, 22.254], [7.039, 2.899, 18.136], [3.589, 5.408, 20.444], [3.764, 4.149, 16.401], [10.754, 8.04, 18.108], [10.586, 10.663, 20.433], [3.536, 4.392, 12.834], [3.584, 2.687, 20.248], [3.064, 2.017, 11.92], [5.339, 1.278, 20.734], [10.589, 9.191, 21.822], [1.837, 1.275, 20.722], [10.578, 2.691, 20.242], [5.221, 9.038, 17.63], [8.84, 4.15, 18.261], [5.303, 4.049, 18.418], [8.837, 2.649, 22.206], [5.339, 6.526, 20.733], [1.454, 10.435, 11.849], [3.59, 9.189, 21.826], [7.099, 7.942, 20.248], [3.592, 7.935, 20.244], [3.591, 10.66, 20.436], [5.333, 5.088, 22.264], [5.322, 6.654, 18.635], [7.872, 9.652, 17.862], [1.838, 7.894, 22.192], [3.328, 1.417, 16.462], [5.319, 5.387, 16.991], [10.479, 4.342, 14.331], [8.849, 7.898, 22.205], [7.088, 5.415, 20.451], [9.184, 2.713, 14.343], [8.837, 1.282, 20.728], [1.838, 6.522, 20.726], [8.812, 5.601, 16.824], [5.332, 2.644, 22.21], [7.23, 1.756, 16.518], [5.344, 7.895, 22.203], [8.838, 5.092, 22.261], [10.588, 5.409, 20.44], [5.329, 1.579, 18.585], [7.094, 9.192, 21.832], [10.584, 3.938, 21.832], [1.84, 10.336, 22.247], [7.657, 5.934, 12.307], [5.406, 10.911, 16.532], [7.459, 3.081, 15.195], [7.666, 6.521, 14.078], [3.078, 6.079, 13.587], [1.887, 4.013, 18.189], [10.563, 4.221, 16.387], [7.029, 6.814, 16.522], [6.744, 8.171, 11.836], [3.248, 3.752, 14.648], [10.309, 2.161, 11.512], [5.495, 5.278, 11.951]]}, "run_times": ["melt and quench of 2 cells with the learned potential PET-MAD, 64 runs (156 atoms): 2,222 to 4,991 s each on 4 vCPUs (AMD EPYC, Intel Xeon).", "r²SCAN relaxation, 127 runs (156 atoms): 95 to 758 s each on 16 vCPUs (AMD EPYC, Intel Xeon).", "HSE06 single point, 4 runs (156 atoms): 324 to 595 s each on 16 vCPUs (AMD EPYC, Intel Xeon)."]}